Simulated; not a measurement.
{"formula": "Ca2Au3Sn2", "space_group": "R-3m", "property": "Bader charges", "method": {"name": "r²SCAN, with Bader's analysis of the density", "program": "our DFT code", "known_error": "In our tests on over 100 crystals, our DFT code's and VASP's mean charges of an element differed by 0.01 e in the median, and by about 0.3 e at most, in perchlorates, where our DFT code's match a calculation with all the electrons."}, "notes": ["Sites are numbered by element in the order of the structure's list, and are given only where an element's atoms differ by 0.05 e or more.", "A Bader charge is not an oxidation state: in a salt it's usually smaller, and in an alloy it also counts how the atoms share the space.", "Our own script averages the atoms' charges, and gives any maximum of the density on a bond between two like atoms of a non-metal or metalloid to those atoms.", "Electrons between the atoms, as in an electride, count as an atom's unless the density has a maximum there.", "The values leave out spin–orbit coupling."], "structure": {"cell": {"a": 4.804, "c": 48.054}, "sites": [["Ca", "3a", 0, 0, 0], ["Ca", "3b", 0, 0, 0.5], ["Ca", "6c", 0, 0, 0.0765], ["Au", "6c", 0, 0, 0.1405], ["Au", "6c", 0, 0, 0.2973], ["Au", "6c", 0, 0, 0.4348], ["Sn", "6c", 0, 0, 0.2069], ["Sn", "6c", 0, 0, 0.3747]], "relaxed_in": "r²SCAN", "starting_structure": "a calculated one, made by putting other elements into a structure from the Materials Project or the Crystallography Open Database and relaxing it with the learned potential PET-OMat"}, "values": {"mean_charges_e": {"Ca": 1.42, "Au": -1.03, "Sn": 0.12}, "charges_of_unlike_sites_e": {"Au1": -0.94, "Au2": -1.15, "Au3": -0.99, "Sn1": 0.32, "Sn2": -0.07}, "mean_basin_volumes_Å3": {"Ca": 13.5, "Au": 28.0, "Sn": 24.6}}, "ground_state": {"method": "r²SCAN", "program": "our DFT code", "energy_above_hull_meV_per_atom": 8, "magnetic_order": "none"}, "run_times": {"this_property": ["Our DFT code, r²SCAN single point with Bader charges (14 atoms, 338 k-points): 20 s on 16 vCPUs (AMD EPYC)."]}}